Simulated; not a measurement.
{"formula": "Ti2CoPdCu2Al2", "space_group": "P-4m2", "property": "electric field gradients and quadrupole couplings", "method": {"name": "r²SCAN", "program": "our DFT code", "known_error": "In our tests on 74 crystals, none a known magnet or with a U, 83 quadrupole couplings lay typically 10% from the measured ones, but small ones can be far off, and in four salts with nearly degenerate d orbitals Fe's Mössbauer splittings were mostly 1.6 to 3 times too large."}, "notes": ["The gradients are for atoms at rest. Vzz is the tensor's principal value of largest size. A coupling is the size of eQVzz/h, for the isotope's tabulated quadrupole moment Q (Stone, IAEA, INDC(NDS)-0833, 2021). A site's number counts its element's sites in the structure's order.", "The gradient at Pd is what is left of large parts that cancel. In our repeats of gradients over 0.3 × 10²¹ V/m² that passed our other checks, our DFT code's and VASP's sizes differed by over a quarter at 3 of 36 sites of Pd and 12 of 55 of Pt.", "The remaining notes are on the crystal's structure and ground state.", "r²SCAN puts the magnetic metals Cr, Fe and Co too low in energy beside many of their compounds, so one that has been made can seem unstable, most of all where that element is among its competing phases.", "r²SCAN can give a metal moments that are too large, or that the real one lacks, and can choose the wrong order."], "caution": "Some of these results are doubtful; see the notes after them.", "values": {"sites": {"Ti": {"Vzz_1e21_V_per_m2": -0.38, "asymmetry": 0.47, "isotope": "49Ti", "quadrupole_coupling_size_MHz": 2.28, "highest_NQR_line_MHz": 0.477}, "Co": {"Vzz_1e21_V_per_m2": 0.24, "asymmetry": 0.55, "isotope": "59Co", "quadrupole_coupling_size_MHz": 2.44, "highest_NQR_line_MHz": 0.506}, "Pd": {"Vzz_1e21_V_per_m2": -0.91, "asymmetry": 0.8, "isotope": "105Pd", "quadrupole_coupling_size_MHz": 14.6, "highest_NQR_line_MHz": 3.98}, "Cu1": {"Vzz_1e21_V_per_m2": 1.25, "asymmetry": 0.27, "Vzz_axis": "along c", "isotope": "63Cu", "quadrupole_coupling_size_MHz": 6.63, "highest_NQR_line_MHz": 3.35}, "Cu2": {"Vzz_1e21_V_per_m2": -0.91, "asymmetry": 0.05, "Vzz_axis": "along c", "isotope": "63Cu", "quadrupole_coupling_size_MHz": 4.83, "highest_NQR_line_MHz": 2.42}, "Al": {"Vzz_1e21_V_per_m2": -0.28, "asymmetry": 0.18, "isotope": "27Al", "quadrupole_coupling_size_MHz": 0.976, "highest_NQR_line_MHz": 0.291}}}, "structure": {"cell": {"a": 4.23, "c": 6.082}, "sites": [["Ti", "2g", 0, 0.5, 0.2366], ["Co", "1a", 0, 0, 0], ["Pd", "1c", 0.5, 0.5, 0.5], ["Cu", "1b", 0.5, 0.5, 0], ["Cu", "1d", 0, 0, 0.5], ["Al", "2g", 0, 0.5, 0.7573]], "relaxed_in": "r²SCAN", "starting_structure": "a calculated one from the Open Quantum Materials Database"}, "ground_state": {"method": "r²SCAN", "program": "our DFT code", "energy_above_hull_meV_per_atom": 19, "magnetic_order": "antiferromagnetic"}, "notes_on_the_results": {"notes": ["By Löwdin's projections, Cu1's d orbitals hold 9.67 electrons, and dxy + dx²−y² − (dxz + dyz)/2 − dz² is −0.01, with z along the axis of Vzz; Cu2's d orbitals hold 9.70 electrons, and dxy + dx²−y² − (dxz + dyz)/2 − dz² is +0.01, with z along the axis of Vzz. These counts move charge from anions to cations, so they compare only between sites with like neighbours, and to about 0.03 electron. A positive imbalance makes Vzz more positive, but uneven p orbitals, which aren't counted, often outweigh it.", "At Ti, Co, Pd and Al, a coarser mesh of k-points may change the gradient by up to a quarter, or by 0.04 × 10²¹ V/m² where it is small.", "The gradients are those of the magnetic state, whose order, uneven filling of the orbitals or slight distortion can give a site a gradient or an asymmetry that the structure's symmetry forbids. Where it makes a site's atoms differ, the largest is given. Vzz runs from −0.38 to −0.32 at Ti and from −0.28 to −0.18 at Al. An NQR line leaves out the hyperfine field of that order, which would split it.", "Where the asymmetry is near 1, Vzz's sign and axis say little."]}, "run_times": {"this_property": ["Our DFT code, r²SCAN single point with electric field gradients, 2 runs (16 atoms, spin-polarised): 73 s (384 k-points) and 2.0 min (864 k-points) on 16 vCPUs (AMD EPYC).", "Our DFT code, r²SCAN single point (16 atoms, 384 k-points, spin-polarised): 98 s on 16 vCPUs (AMD EPYC).", "Together these used 77 vCPU-minutes."]}}